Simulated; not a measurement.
{"formula": "TaV2", "space_group": "Fd-3m", "property": "the elastic constants, and the bulk, shear and Young's moduli, in HSE06+D3", "method": {"name": "small strains in HSE06, starting from the crystal as relaxed in HSE06+D3", "program": "dft", "run_in": "HSE06+D3", "in_general": "The crystal is relaxed in HSE06, with D3 dispersion if its ground state is in HSE06+D3 or has layers, chains or molecules, and strained slightly along each independent direction, in its magnetic order. Each cell's atoms are relaxed on a coarse k-mesh, and r²SCAN's change of stress on a fine one corrects for that, except in magnetic, correlated or nearly gapless insulators. The moduli are Hill's means at 0 K. The DFT code relaxes the crystal and each strained cell's atoms, and gives the stresses. Our own scripts combine them and fit the constants.", "caveats": ["Those differ slightly, which adds to the error of any difference between the runs, and can by itself fail a check."]}, "caution": "Some of these results are doubtful; see the notes after them.", "values": {"bulk_modulus_in_HSE06+D3_in_GPa": null, "shear_modulus_in_HSE06+D3_in_GPa": null, "Young's_modulus_in_HSE06+D3_in_GPa": null}, "structure": {"origin_choice": 2, "cell": {"a": 6.962}, "sites": [["Ta", "8a", 0.125, 0.125, 0.125], ["V", "16d", 0.5, 0.5, 0.5]], "relaxed_in": "HSE06+D3", "starting_structure": "a measured one from the Crystallography Open Database"}, "notes_on_the_results": {"notes": ["There are no reliable elastic constants in HSE06+D3. A strained cell lies 1.6 meV per atom lower than it would if its stress were linear in the strain, so the stresses give no reliable elastic constants. That can happen where a strain lets an open shell's orbitals or spins settle into another state, or where the crystal is near an instability.", "A linear fit to the stresses all the same gives, in GPa, C₁₁ = 300, C₁₂ = 205, C₄₄ = 21.3 (atoms relaxed under strains of about 2%). Hill's mean of those gives a bulk modulus of 237 GPa and a shear modulus of 29.5 GPa. These numbers may be far off, and don't count as results."]}, "run_times": {"this_calculation": ["r²SCAN+rVV10 relaxation in a fixed cell for the elastic constants, 6 runs (6 atoms, 14×14×14 k-mesh, spin-polarised): from 13 s (1 step) to 5.8 min (3 steps) on 16 vCPUs, summing to 12 min.", "HSE06+D3 relaxation in a fixed cell for the elastic constants, 5 runs (6 atoms, 5×5×5 k-mesh, spin-polarised): from 24 s (1 step) to 11 min (3 steps) on 16 vCPUs, summing to 17 min.", "r²SCAN+rVV10 single point for the elastic constants, 7 runs (6 atoms): from 4 s (5×5×5 k-mesh) to 9 s (6×6×6 k-mesh, spin-polarised) on 4 vCPUs (Intel Xeon), summing to 46 s.", "r²SCAN+rVV10 single point for the elastic constants (6 atoms, 14×14×14 k-mesh): 11 s on 4 vCPUs (Intel Xeon).", "r²SCAN+rVV10 single point for the elastic constants, 3 runs (6 atoms, 14×14×14 k-mesh): from 21 s to 4.2 min (spin-polarised) on 16 vCPUs, summing to 8.4 min.", "HSE06+D3 single point for the elastic constants, 3 runs (6 atoms, 6×6×6 k-mesh): from 40 s to 4.2 min (spin-polarised) on 16 vCPUs, summing to 8.9 min.", "Together these used 13 vCPU-hours."]}}